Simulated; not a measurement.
{"material": "amorphous SiO₂/largely crystalline HfO₂ with an oxide layer of 75% Ge and 25% Dy", "family": "dipole layers between amorphous silica and largely crystalline hafnia", "design": {"dopant": "Dy", "codopant": "Ge", "share": 75}, "added_cations_1e14_per_cm2": {"Dy": 1.81, "Ge": 5.44}, "method": "Learned potentials made this structure. NEP89 quenched the two films, and PET-MAD relaxed them, and then, with every mass set to 25 u, melted the middle of the stack at 5000 K, held it at 3200 K for 4.5 ps, cooled it to 1400 K in 9 ps and then to 100 K, and relaxed it. r²SCAN in our DFT code at 500 eV (PAW, Γ point, dipole correction) then relaxed it for up to 12 steps, towards 0.12 eV/Å. Atoms tagged 0 stayed where the potentials put them, and those tagged 2 moved as one body. The undoped stacks' and crystalline oxides' values were calculated beforehand in our DFT code, with the same PAW files. A threshold shift is the vacuum step of a blank, which is the same stack with a layer of HfO₂, less this stack's. The learned potential is poor for open 4f shells, so it melted Y in place of Dy, and only the DFT relaxation tells the two apart. There Dy is trivalent, with its 4f electrons held in the core, so their levels are left out of the gap.", "check_against_measurements": "This method missed its check: for six elements, differences between mean shifts were 0.32 V off, where 0.25 was allowed and predicting no change gives 0.44. That supports a large change's direction, and not its size. The other quantities are unchecked. Measured with Dy alone, in other stacks: about −0.25 V from a 1 nm cap, of which an unknown share reached the interface (Van Elshocht et al., Journal of Vacuum Science and Technology B 27, 209, 2009). No measured shift was compared for Ge.", "limits": "There is no silicon channel, gate metal or fixed charge, and the layer was put at the interface by hand. The potentials have no explicit long-range electrostatics. PET-MAD's energies favour large dipoles more than r²SCAN's do, so it probably exaggerates differences between layers. The slab's free faces can set its gap. The melt's height is fixed by an assumed volume for each oxide, which the added thickness mostly repeats.", "note": "This is one small glass. Its step scatters from glass to glass by 0.6 to 1.2 V, depending on the layer, so only the mean of many is a prediction. A state's shares are as our DFT code divides it among the atoms, and another division would give other shares.", "caution": "Some of these results are doubtful; see the notes after them.", "zero_of_the_shifts": "The blank only adds HfO₂ to HfO₂, which should shift nothing, yet its vacuum step lies 0.26 ± 0.05 V from that of the stack with no layer, for an unknown cause. So the zero of these shifts is unsure by about that much, and those from the blank were mostly more negative than the measured ones. This layer's mean shift is negative from the blank and positive from the stack with no layer, so the calculation doesn't show which way it moves a threshold.", "threshold_shift_of_all_cells_V": {"mean": -0.14, "standard_error": 0.072, "cells": 127, "mean_from_the_stack_with_no_layer": 0.128}, "r2SCAN": {"vacuum_step_hafnia_less_silica_eV": -0.734, "slab_gap_eV": 3.751, "highest_filled_state_shares": {"Si": 0.0, "O": 0.95, "Hf": 0.05, "Ge": 0.0, "Dy": 0.0}, "lowest_empty_state_shares": {"Si": 0.12, "O": 0.6, "Hf": 0.02, "Ge": 0.2, "Dy": 0.06}, "threshold_shift_V": -1.107, "largest_force_left_eV_per_angstrom": 0.861, "dopants": {"Dy": {"effective_coordination_number": 3.9, "oxygen_bond_angstrom": 2.178, "share_of_its_oxygens_on_Si": 0.0, "share_of_its_oxygens_on_Hf": 0.75}, "Ge": {"effective_coordination_number": 4.1, "oxygen_bond_angstrom": 1.767, "share_of_its_oxygens_on_Si": 0.48, "share_of_its_oxygens_on_Hf": 0.39}}, "Si_O_Si_bridges": 39, "oxygens_on_one_Si": 18, "O_O_bonds": 0}, "structure_from_the_learned_potentials": {"cell_angstrom": [10.5, 10.5, 29.0], "elements": "Si O O O O Si Si O O O Si O Si O O Si Si O Si Si O O O O O O O Si O O Si O O O O O O O Si O Si Si O O Si O Si O O O O Si O O O O Si O O O Si O O Si O O Si O O Si Si Si O O O O Hf O O Hf Hf O O O O O Hf O O O O O Hf O O O Hf O O O O O O Hf O O Hf Hf Hf O O O O O Hf O O Hf Hf Hf O O Hf O O Hf O O O O Hf Hf O O Hf O Hf O Hf Hf O Hf Hf O Ge Dy O O O O O O O O Ge O Ge Ge O Ge O Ge O O O Dy O", "tags": "11111010010010001101010101001101001111001001101010010010000111100101101111211121121112111212112221221111212212122111111222222121212211222212222211111111111111111111111", "positions_angstrom": [[5.51, 7.289, 17.301], [6.263, 10.37, 10.956], [8.181, 9.426, 12.428], [8.616, 0.108, 10.012], [1.225, 7.297, 15.947], [1.683, 9.349, 5.771], [7.96, 6.496, 9.875], [3.358, 4.165, 8.367], [4.925, 0.256, 5.529], [7.72, 8.09, 10.205], [9.61, 0.079, 5.955], [5.833, 0.377, 7.995], [3.731, 2.517, 11.282], [0.012, 7.313, 8.647], [5.95, 8.423, 5.199], [5.747, 9.278, 8.265], [8.763, 1.718, 9.73], [0.992, 0.208, 11.97], [7.364, 8.308, 6.043], [5.116, 5.41, 10.752], [2.105, 6.207, 7.614], [0.927, 9.977, 15.708], [8.967, 1.576, 5.777], [9.923, 2.747, 12.687], [4.511, 8.769, 7.32], [5.215, 8.655, 9.665], [7.072, 8.589, 7.627], [4.584, 9.181, 5.726], [7.969, 2.583, 10.836], [5.695, 4.852, 14.371], [1.116, 0.447, 8.076], [6.622, 5.592, 10.117], [8.209, 4.13, 6.468], [3.106, 8.949, 5.048], [9.617, 8.643, 17.024], [5.419, 6.043, 12.206], [4.561, 3.9, 11.077], [5.676, 6.609, 18.806], [8.014, 2.541, 6.699], [8.266, 6.064, 8.368], [7.734, 9.564, 10.876], [0.682, 6.831, 7.243], [0.907, 7.991, 6.164], [4.516, 1.5, 12.245], [4.835, 9.348, 11.085], [1.533, 2.036, 8.061], [8.202, 2.862, 12.429], [8.243, 2.182, 8.271], [1.434, 5.606, 10.032], [2.145, 10.183, 7.083], [6.48, 2.259, 6.292], [1.612, 9.605, 10.903], [10.131, 0.107, 7.513], [10.202, 5.732, 6.587], [3.963, 6.098, 9.804], [7.892, 6.78, 5.874], [8.597, 5.654, 6.818], [3.987, 2.076, 7.101], [8.492, 9.428, 5.636], [9.39, 6.253, 10.707], [0.328, 6.829, 10.163], [0.934, 8.105, 11.016], [10.349, 2.04, 10.049], [5.31, 1.259, 6.733], [0.48, 10.253, 5.077], [3.478, 1.948, 9.764], [3.064, 2.584, 8.299], [1.25, 10.211, 9.475], [7.586, 6.768, 13.5], [2.675, 5.5, 8.934], [6.595, 5.519, 13.234], [0.201, 8.55, 15.756], [7.398, 1.728, 13.229], [5.149, 9.049, 12.621], [1.963, 9.355, 22.138], [1.589, 4.108, 17.751], [5.912, 0.38, 13.207], [1.619, 1.364, 17.716], [8.962, 9.355, 22.137], [3.005, 2.959, 17.083], [2.226, 7.759, 19.972], [3.714, 9.028, 23.951], [7.323, 3.728, 16.454], [9.035, 5.441, 17.983], [0.066, 0.191, 20.341], [1.959, 1.382, 21.937], [0.285, 1.312, 16.233], [0.149, 5.135, 20.366], [3.657, 5.159, 20.349], [5.462, 4.103, 22.137], [1.62, 9.375, 18.949], [8.963, 4.107, 22.14], [5.304, 1.245, 19.451], [4.779, 2.951, 15.726], [3.712, 1.336, 23.891], [0.212, 6.588, 23.901], [3.714, 10.468, 22.42], [9.852, 8.165, 14.4], [7.213, 6.587, 23.896], [1.964, 4.106, 22.135], [8.158, 8.083, 19.535], [6.638, 10.364, 20.105], [4.194, 1.211, 17.625], [1.834, 4.266, 19.65], [0.215, 3.777, 23.95], [6.155, 8.747, 17.733], [5.462, 7.882, 23.527], [0.212, 10.47, 22.421], [7.902, 10.05, 16.723], [7.211, 3.777, 23.952], [5.068, 0.354, 14.953], [0.212, 9.03, 23.95], [8.96, 1.383, 21.94], [3.3, 2.741, 19.321], [6.061, 8.4, 19.874], [4.103, 8.276, 20.062], [2.166, 6.417, 18.511], [5.45, 4.682, 19.542], [9.018, 6.253, 19.773], [8.962, 7.883, 23.527], [8.964, 6.634, 21.943], [3.714, 6.586, 23.899], [5.462, 2.631, 23.526], [5.46, 1.382, 21.94], [0.212, 1.336, 23.893], [10.012, 9.184, 19.049], [7.211, 9.028, 23.951], [0.687, 2.62, 19.964], [5.46, 6.63, 21.943], [8.991, 0.695, 15.631], [8.963, 2.631, 23.526], [1.962, 7.884, 23.53], [7.209, 9.243, 14.929], [7.276, 5.299, 20.336], [0.213, 5.222, 22.428], [5.464, 9.353, 22.135], [3.714, 5.22, 22.425], [7.213, 1.335, 23.897], [1.928, 0.988, 19.659], [7.213, 5.218, 22.425], [1.961, 6.634, 21.946], [1.963, 2.631, 23.523], [7.214, 10.469, 22.423], [3.712, 3.777, 23.951], [2.536, 6.47, 16.774], [1.211, 4.281, 14.392], [3.979, 7.472, 16.791], [8.903, 0.245, 18.397], [9.632, 2.687, 17.505], [9.919, 4.462, 15.346], [4.752, 4.432, 17.631], [2.764, 5.078, 15.713], [7.648, 4.355, 12.701], [6.33, 6.316, 16.335], [8.994, 4.166, 16.795], [0.123, 7.611, 20.074], [5.329, 1.375, 16.289], [0.616, 1.903, 11.628], [3.723, 0.318, 20.336], [8.204, 8.34, 13.85], [3.225, 9.559, 11.005], [5.824, 4.565, 16.098], [6.65, 1.016, 17.362], [2.143, 2.828, 11.896], [1.691, 2.486, 15.356], [9.132, 2.019, 19.637], [6.389, 2.871, 19.582]]}, "structure_after_r2SCAN": {"cell_angstrom": [10.5, 10.5, 29.0], "elements": "Si O O O O Si Si O O O Si O Si O O Si Si O Si Si O O O O O O O Si O O Si O O O O O O O Si O Si Si O O Si O Si O O O O Si O O O O Si O O O Si O O Si O O Si O O Si Si Si O O O O Hf O O Hf Hf O O O O O Hf O O O O O Hf O O O Hf O O O O O O Hf O O Hf Hf Hf O O O O O Hf O O Hf Hf Hf O O Hf O O Hf O O O O Hf Hf O O Hf O Hf O Hf Hf O Hf Hf O Ge Dy O O O O O O O O Ge O Ge Ge O Ge O Ge O O O Dy O", "tags": "11111010010010001101010101001101001111001001101010010010000111100101101111211121121112111212112221221111212212122111111222222121212211222212222211111111111111111111111", "positions_angstrom": [[4.747, 7.663, 17.288], [6.202, 10.444, 10.941], [8.037, 9.469, 12.431], [8.576, 0.18, 10.063], [0.476, 7.68, 16.416], [1.683, 9.349, 5.771], [7.952, 6.543, 9.874], [3.358, 4.165, 8.367], [4.925, 0.256, 5.529], [7.718, 8.148, 10.187], [9.61, 0.079, 5.955], [5.833, 0.377, 7.995], [3.716, 2.498, 11.266], [0.012, 7.313, 8.647], [5.95, 8.423, 5.199], [5.747, 9.278, 8.265], [8.751, 1.773, 9.74], [0.907, 0.247, 11.971], [7.364, 8.308, 6.043], [5.094, 5.397, 10.775], [2.105, 6.207, 7.614], [0.109, 10.353, 15.915], [8.967, 1.576, 5.777], [9.858, 2.865, 12.659], [4.511, 8.769, 7.32], [5.187, 8.711, 9.682], [7.072, 8.589, 7.627], [4.584, 9.181, 5.726], [7.952, 2.728, 10.761], [5.748, 4.793, 14.533], [1.116, 0.447, 8.076], [6.607, 5.674, 10.178], [8.209, 4.13, 6.468], [3.106, 8.949, 5.048], [8.732, 8.958, 17.005], [5.295, 5.966, 12.275], [4.584, 3.862, 11.027], [5.086, 6.955, 18.75], [8.014, 2.541, 6.699], [8.266, 6.064, 8.368], [7.662, 9.625, 10.869], [0.682, 6.831, 7.243], [0.907, 7.991, 6.164], [4.456, 1.501, 12.29], [4.789, 9.451, 11.088], [1.533, 2.036, 8.061], [8.146, 2.942, 12.358], [8.243, 2.182, 8.271], [1.424, 5.628, 10.025], [2.145, 10.183, 7.083], [6.48, 2.259, 6.292], [1.56, 9.648, 10.923], [10.131, 0.107, 7.513], [10.202, 5.732, 6.587], [3.956, 6.092, 9.812], [7.892, 6.78, 5.874], [8.597, 5.654, 6.818], [3.987, 2.076, 7.101], [8.492, 9.428, 5.636], [9.381, 6.292, 10.713], [0.324, 6.854, 10.166], [0.914, 8.128, 11.03], [10.333, 2.084, 10.052], [5.31, 1.259, 6.733], [0.48, 10.253, 5.077], [3.514, 1.917, 9.736], [3.064, 2.584, 8.299], [1.208, 10.218, 9.477], [7.414, 6.805, 13.534], [2.675, 5.5, 8.934], [6.484, 5.499, 13.313], [-0.49, 8.869, 15.939], [7.358, 1.753, 13.072], [5.086, 9.142, 12.632], [1.278, 9.689, 22.217], [0.9, 4.483, 17.834], [5.909, 0.427, 13.321], [0.911, 1.716, 17.82], [8.276, 9.689, 22.216], [2.25, 3.265, 17.142], [1.551, 8.143, 20.09], [3.028, 9.363, 24.03], [6.5, 4.266, 17.102], [8.468, 5.989, 18.024], [-0.686, 0.508, 20.388], [1.274, 1.716, 22.016], [-0.575, 1.676, 16.458], [-0.54, 5.48, 20.444], [3.028, 5.418, 20.432], [4.777, 4.437, 22.216], [0.937, 9.717, 19.011], [8.278, 4.441, 22.219], [4.617, 1.586, 19.507], [4.107, 3.313, 15.747], [3.027, 1.67, 23.97], [-0.474, 6.922, 23.981], [3.029, 10.802, 22.499], [9.509, 8.328, 14.47], [6.528, 6.921, 23.975], [1.278, 4.441, 22.214], [7.496, 8.484, 19.574], [5.975, 10.706, 20.159], [3.522, 1.558, 17.584], [1.159, 4.603, 19.748], [-0.47, 4.111, 24.029], [5.451, 9.111, 17.669], [4.777, 8.216, 23.606], [-0.474, 10.804, 22.5], [7.136, 10.453, 16.674], [6.526, 4.111, 24.031], [5.303, 0.747, 15.211], [-0.474, 9.364, 24.029], [8.275, 1.717, 22.019], [2.567, 3.025, 19.356], [5.412, 8.749, 19.873], [3.465, 8.57, 20.101], [1.524, 6.688, 18.743], [4.789, 5.045, 19.553], [8.357, 6.64, 19.875], [8.276, 8.217, 23.607], [8.278, 6.968, 22.022], [3.029, 6.921, 23.978], [4.777, 2.965, 23.605], [4.775, 1.716, 22.02], [-0.473, 1.671, 23.972], [9.338, 9.514, 19.043], [6.525, 9.362, 24.03], [-0.014, 2.956, 20.063], [4.775, 6.964, 22.022], [8.152, 1.211, 15.649], [8.277, 2.966, 23.605], [1.276, 8.218, 23.61], [6.864, 9.44, 14.779], [6.604, 5.677, 20.393], [-0.472, 5.556, 22.507], [4.778, 9.687, 22.214], [3.028, 5.554, 22.505], [6.528, 1.67, 23.977], [1.23, 1.325, 19.745], [6.528, 5.553, 22.504], [1.276, 6.968, 22.025], [1.277, 2.966, 23.602], [6.528, 10.804, 22.503], [3.027, 4.112, 24.03], [1.818, 6.732, 16.984], [0.339, 4.636, 14.559], [3.17, 7.859, 16.975], [8.47, 0.67, 18.192], [8.909, 3.15, 17.687], [8.998, 4.772, 15.426], [3.954, 4.801, 17.668], [1.969, 5.465, 15.756], [7.574, 4.406, 12.717], [5.366, 6.704, 16.146], [8.244, 4.609, 16.994], [-0.553, 7.993, 20.164], [4.828, 1.85, 16.445], [0.588, 1.965, 11.639], [3.034, 0.633, 20.394], [7.901, 8.41, 13.853], [3.174, 9.622, 11.009], [5.132, 4.902, 16.167], [6.004, 1.424, 17.694], [2.131, 2.818, 11.786], [0.838, 2.849, 15.518], [8.459, 2.302, 19.73], [5.617, 3.232, 19.738]]}, "notes_on_the_results": {"known_limit": "Where our DFT code holds a lanthanide's 4f shell in the core, it uses pslibrary's PAW files with an added f projector. That projector was set by agreement with VASP, so a repeat in VASP isn't wholly independent. "}, "run_times": ["melt and quench of 2 cells with the learned potential PET-MAD, 64 runs (167 atoms): 2,056 to 4,812 s each on 4 vCPUs (AMD EPYC, Intel Xeon).", "r²SCAN relaxation in our DFT code, 127 runs (167 atoms): 103 to 2,742 s each on 16 vCPUs (AMD EPYC, Intel Xeon).", "HSE06 single point in our DFT code, 4 runs (167 atoms): 572 to 2,752 s each on 16 vCPUs (AMD EPYC, Intel Xeon)."]}